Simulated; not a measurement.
{"formula": "Ba2U2O7", "space_group": "Imma", "property": "magnetic ground state among collinear orders", "method": {"name": "r²SCAN+U (U = 1 eV on uranium)", "program": "dft", "known_error": "On oxides and halides of Ce and uranium we have tested it on only two measured magnets, which are too few to give its error."}, "notes": ["The moments are spins alone, and a site's is that within a sphere whose radius is about 0.4 of its atom's shortest bond.", "A label such as U1 counts that element's sites, in the structure's order.", "The values with spin–orbit coupling rest on a further run, with no atom moved and the spins started along c. All the others leave it out.", "The moments on uranium are the spins alone, without the orbital moment, which opposes the spin and is usually as large or larger. The real moments on uranium, and their order, may be quite different, or they may vanish.", "In our tests on UO₂, CeO₂ and CeF₃, the gap in r²SCAN+U was about 1 to 3 eV too narrow (against the measured gaps in Chen and Kaltsoyannis, J. Phys. Chem. C 126, 11426, 2022; Lukens et al., Chemical Science, 2023; and Itoh et al., Journal of Luminescence, 2009).", "With spin–orbit coupling a gap in r²SCAN+U is usually too narrow, so it needn't be nearer the real one than the gap without."], "caution": "Some of these results are doubtful; see the notes after them.", "values": {"magnetic_order": "ferrimagnetic", "kind_of_order_is_decided_in_this_method": false, "net_moment_μB_per_formula_unit": 0.0, "site_moments_μB": {"U1": 0.88, "U2": -0.9, "O1": 0.04, "O2": -0.04}, "with_spin_orbit": {"sizes_of_spin_moments_μB": {"U": 0.82}}, "without_it_on_the_same_k_points": {"sizes_of_spin_moments_μB": {"U": 0.89}}, "list_of_orders": [{"order": "the ground state's order (spins opposed in all of the U1–U2 pairs at 4.06 Å and none of the U2–U2 pairs at 4.09 Å)", "energy_meV_per_magnetic_atom": -2.7}, {"order": "spins opposed in 3/4 of the U1–U2 pairs at 4.06 Å and half of the U2–U2 pairs at 4.09 Å", "energy_meV_per_magnetic_atom": -2.6}, {"order": "spins opposed in half of the U1–U2 pairs at 4.06 Å, all of the U2–U2 pairs at 4.09 Å and all of the U1–U1 pairs at 5.67 Å", "energy_meV_per_magnetic_atom": -2.5}, {"order": "parallel spins", "energy_meV_per_magnetic_atom": 0}]}, "structure": {"cell": {"a": 8.188, "b": 11.339, "c": 8.224}, "sites": [["Ba", "4a", 0, 0, 0], ["Ba", "4c", 0.25, 0.25, 0.25], ["U", "4b", 0, 0, 0.5], ["U", "4d", 0.25, 0.25, 0.75], ["O", "4e", 0, 0.25, 0.8391], ["O", "8h", 0, 0.0933, 0.2844], ["O", "16j", 0.2046, 0.119, 0.567]], "relaxed_in": "r²SCAN+U (U = 1 eV on uranium)", "starting_structure": "a calculated one from the Materials Project"}, "measured": ["The measured magnetic order is antiferromagnetic, with canted moments, by magnetic susceptibility, at low temperature (Nakamura et al., Journal of Solid State Chemistry, 2011).", "A real order can be non-collinear, or repeat over a longer distance than any of the few arrangements that are calculated."], "ground_state": {"method": "r²SCAN+U", "program": "dft", "energy_above_hull_meV_per_atom": 0}, "notes_on_the_results": {"notes": ["By their coarse meshes of k-points, the list's energies can be several meV off.", "The magnetic order is undecided, since the lowest states are too close to rank with confidence. One of them has a net moment of 1.0 μB per formula unit, and the values are for another. Its opposed U moments are equal, as in an antiferromagnet, and it counts as ferrimagnetic only because no symmetry relates their sites. Spins are opposed in all of the U1–U2 pairs at 4.06 Å and in none of the U2–U2 pairs at 4.09 Å. The pairs that O bridges at over 140° are U–O–U at 4.09 Å (141°), all parallel.", "This is the lowest state found from 12 collinear starts. The list's distances and energies, per U, are from rougher runs with fewer k-points, on the structure relaxed from parallel spins. With the full k-points, and relaxed only where that promised a gain, this state lies 2.7 meV per U below parallel spins. Relaxing this order promised next to no gain, so its structure is the one to which the parallel start relaxed. The list leaves out further states, from −2.5 up.", "The electrons with a U may settle in several states, and this is the lowest that a search found in this cell."]}}